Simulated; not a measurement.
{"formula": "PuB12", "space_group": "Fm-3m", "property": "electric field gradients and quadrupole couplings", "method": {"name": "r²SCAN", "program": "dft", "known_error": "In our tests on 74 crystals, none a known magnet or with a U, 83 quadrupole couplings lay typically 10% from the measured ones, but small ones can be far off, and in four salts with nearly degenerate d orbitals Fe's Mössbauer splittings were mostly 1.6 to 3 times too large."}, "notes": ["The gradients are for atoms at rest. Vzz is the tensor's principal value of largest size. A coupling is the size of eQVzz/h, for the isotope's tabulated quadrupole moment Q (Stone, IAEA, INDC(NDS)-0833, 2021).", "Spin–orbit coupling is left out, which can move the gradients at and beside Pu. In our tests it moved some heavy elements' by next to nothing, and Bi's in Bi₂Se₃ by over half.", "The remaining notes are on the crystal's structure and ground state.", "A partly filled 5f shell has several states in r²SCAN, and a calculation can end in one that is up to 0.1 eV per atom above the lowest, with another gap and another ranking of the magnetic orders.", "r²SCAN can choose the wrong magnetic order, or give one to a crystal that really has none."], "caution": "Some of these results are doubtful; see the notes after them.", "values": {"sites": {"Pu": {"Vzz_1e21_V_per_m2": null}, "B": {"Vzz_1e21_V_per_m2": 0.99, "asymmetry": 0.97, "Vzz_axis": "along ⟨110⟩", "isotope": "11B", "quadrupole_coupling_size_MHz": 0.968, "highest_NQR_line_MHz": 0.555}}}, "structure": {"cell": {"a": 7.476}, "sites": [["Pu", "4a", 0, 0, 0], ["B", "48i", 0.5, 0.1691, 0.1691]], "relaxed_in": "r²SCAN", "starting_structure": "a calculated one from the Materials Project"}, "ground_state": {"method": "r²SCAN", "program": "dft", "energy_above_hull_meV_per_atom": 0, "magnetic_order": "antiferromagnetic"}, "notes_on_the_results": {"notes": ["In 10²¹ V/m², Vzz comes out as +0.28 (asymmetry 0.00) at Pu. That isn't given as a value, since the f shell may be partly filled, and this calculation can't be relied on for which of its orbitals are filled.", "By Löwdin's projections, B's p orbital along the axis of Vzz holds 0.72 electrons, and the two across it 0.81 each on average. These counts move charge from anions to cations, so they compare only between sites with like neighbours, and to about 0.03 electron. In our tests an imbalance of under 0.2 electron followed the gradient poorly.", "The gradients are those of the magnetic state, whose order, uneven filling of the orbitals or slight distortion can give a site a gradient or an asymmetry that the structure's symmetry forbids. Where it makes a site's atoms differ, the largest is given. Vzz runs from −0.95 to +0.99 at B. An NQR line leaves out the hyperfine field of that order, which would split it.", "Where the asymmetry is near 1, Vzz's sign and axis say little.", "The remaining notes are on the crystal's structure and ground state.", "The ground state's moments on plutonium are the spins alone, without the orbital moments that spin–orbit coupling brings. The real moments on plutonium, and their order, may be quite different, or they may vanish.", "In r²SCAN, a gap as narrow as this crystal's is often half the real one, or less."]}, "run_times": {"this_property": ["r²SCAN single point with electric field gradients (52 atoms, 98 k-points, spin-polarised): 18 s on 16 vCPUs (AMD EPYC).", "r²SCAN single point (52 atoms, 98 k-points, spin-polarised): 22 s on 16 vCPUs (AMD EPYC).", "Together these used 11 vCPU-minutes."]}}